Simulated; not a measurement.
{"material": "amorphous Zr₄₂Al₃₀Hf₂₈ oxynitride with 10% N", "family": "amorphous high-κ oxides", "design": {"base": "Zr", "second": "Hf", "second_percent": 28, "third": "Al", "third_percent": 30, "fourth": null, "fourth_percent": 0, "nitrogen": 10}, "nominal_atomic_percent": {"Al": 10.86, "Hf": 10.14, "N": 6.38, "O": 57.41, "Zr": 15.21}, "method": "One cell of this glass, which learned potentials quenched from the melt and DFT then relaxed. One cell's values scatter about the glass's. Springs kept the hot anions from pairing. So fast a quench leaves more disorder than a real glass has, and the composition may really crystallise or unmix. VASP then calculated the cells in r²SCAN+rVV10 at one k-point, without spin. A learned potential proposes how the ions follow a strain or a field, and directions in which it slides are pinned. That can leave one cell's modulus a fifth too high. The moduli are Voigt's averages, an upper bound. Neighbours are counted within 1.32 times the cation's usual distance to its three nearest anions, and their means are over the cations. The mean bond length averages each kind of bond's median. The formation energy is from the elements' crystals and molecules, with no correction. The electrons' responses are plain r²SCAN's. The spectrum is of independent electrons on a finer mesh, with the empty bands raised by HSE06's shift. Tauc's line is fitted where α is 30,000 to 200,000 per cm, and no gap is given where it ends well below the cells' lowest transitions. The index is at 633 nm, from ε∞ in a finite field, with that spectrum's dispersion.", "check_against_measurements": {"summary": "Against measurements on dense films and bulk glasses of oxides and oxynitrides, this method's mean error, and its root-mean-square error in a change, were: density 1% low and 5% (45 cases); Young's modulus 18% low and 21% (29 cases); index 1% high and 3% (34 cases); dielectric constant κ 3% low and 37% (76 cases); Tauc gap 13% low and 23% (31 cases, and 1 with no value). Over amorphous materials of all sorts, they were 1% high and 2% for 50 bond lengths, and 1% high and 13% for 53 coordination numbers. No formation energy or thermal conductivity was compared.", "properties": {"density": {"bar": "met", "least_change_taken_as_resolved": "12%"}, "Young's modulus": {"bar": "missed, with an error in a change of 21% (23% among films), against a bar of 11% and 64% for predicting no change", "least_change_taken_as_resolved": "26%"}, "refractive index": {"bar": "missed, with an error in a change of 4.1% among films, against a bar of 3.5% and 19% for predicting no change", "least_change_taken_as_resolved": "7%"}, "dielectric constant κ": {"bar": "missed, with an error in a change of 37% (45% among films), against a bar of 15% and 90% for predicting no change", "least_change_taken_as_resolved": "57%"}, "Tauc gap": {"bar": "missed, with an error in a change of 23%, against a bar of 9% and 39% for predicting no change", "least_change_taken_as_resolved": "26%"}, "mean bond length": {"bar": "missed, with an error in a change of 2.7% among films, against a bar of 2% and 22% for predicting no change", "least_change_taken_as_resolved": "4%"}, "mean coordination number": {"bar": "missed, with an error in a change of 13% (15% among films), against a bar of 10% and 69% for predicting no change", "least_change_taken_as_resolved": "17%"}}}, "known_limit": "In the comparison with measurements, five of nine films with much La or Zr had a calculated κ of 1.6 to 1.8 times the measured one, though two of LaLuO₃ had a third too little. So a rise in κ that comes from adding either may not be real.", "atoms_in_the_cell": {"Al": 12, "Hf": 10, "N": 6, "O": 59, "Zr": 15}, "density_g_per_cm3": 6.086, "youngs_modulus_gpa": 137.248, "mean_coordination": 5.73, "mean_bond_length_angstrom": 2.051, "formation_energy_ev_per_atom": -3.346, "static_dielectric_constant": 20.083, "refractive_index": 2.095, "tauc_gap_ev": 4.1, "bulk_modulus_gpa": 128.576, "shear_modulus_gpa": 51.906, "electronic_dielectric_constant": 4.234, "hse06_gap_between_levels_at_gamma_ev": 4.115, "failures": [], "structure_from_the_learned_potential": {"cubic_cell_side_angstrom": 10.714, "positions_angstrom": {"Al": [[3.313, 2.244, 5.498], [1.149, 1.631, 3.19], [3.189, 4.437, 7.503], [5.091, 8.928, 2.748], [4.075, 7.265, 6.787], [10.607, 9.544, 3.034], [2.405, 8.239, 0.974], [3.746, 0.745, 1.664], [2.412, 7.788, 3.762], [1.961, 4.597, 4.008], [8.677, 9.017, 7.696], [8.583, 3.193, 9.087]], "Hf": [[10.351, 6.883, 4.627], [4.591, 6.716, 9.747], [10.092, 4.158, 1.679], [9.017, 0.984, 5.173], [8.462, 4.419, 4.385], [0.195, 3.449, 6.595], [10.5, 9.248, 0.015], [6.856, 8.925, 10.558], [9.09, 6.249, 9.861], [2.8, 9.969, 5.546]], "N": [[3.433, 8.386, 2.44], [2.93, 7.235, 8.348], [6.642, 8.001, 2.223], [4.804, 8.808, 10.171], [6.911, 1.013, 5.856], [5.736, 9.54, 4.501]], "O": [[9.64, 5.574, 3.076], [3.727, 4.865, 9.161], [5.54, 6.801, 7.85], [10.02, 2.557, 8.292], [4.968, 2.862, 4.85], [10.421, 0.639, 3.618], [0.733, 8.45, 1.69], [8.693, 7.264, 8.089], [4.249, 2.228, 2.466], [3.828, 5.502, 6.243], [0.327, 1.509, 6.153], [8.2, 2.419, 10.645], [4.291, 0.677, 5.808], [7.714, 0.858, 3.39], [1.436, 4.488, 7.903], [1.725, 9.903, 7.209], [2.361, 1.101, 4.434], [7.049, 2.576, 8.448], [7.144, 0.158, 0.512], [8.732, 3.135, 2.769], [10.547, 0.514, 10.115], [10.248, 9.308, 8.61], [9.335, 8.561, 3.914], [1.923, 9.316, 10.248], [7.291, 9.633, 8.678], [1.978, 0.776, 1.816], [5.118, 10.605, 2.239], [0.239, 7.356, 6.396], [0.308, 7.024, 9.624], [1.022, 3.469, 3.036], [10.351, 4.899, 5.371], [4.259, 9.183, 7.162], [3.604, 4.77, 3.29], [8.428, 5.215, 0.801], [8.822, 8.14, 10.712], [1.933, 1.213, 8.761], [8.361, 4.869, 8.518], [2.707, 6.631, 0.291], [3.868, 2.86, 7.158], [2.237, 3.572, 0.309], [5.263, 0.682, 8.343], [1.472, 6.293, 3.851], [5.46, 3.073, 0.24], [1.239, 9.099, 4.216], [5.831, 6.822, 5.24], [6.735, 6.822, 10.22], [3.201, 7.969, 5.333], [3.762, 0.848, 10.628], [2.078, 3.591, 5.475], [10.593, 2.204, 1.248], [9.255, 10.453, 6.711], [10.574, 4.724, 10.465], [9.621, 10.144, 1.608], [8.97, 2.893, 5.622], [4.948, 5.631, 0.917], [8.343, 6.398, 5.185], [6.685, 4.961, 3.308], [6.726, 4.367, 6.077], [7.474, 8.555, 6.378]], "Zr": [[6.77, 6.075, 1.525], [6.06, 10.04, 6.763], [5.127, 4.985, 4.688], [1.717, 5.383, 9.796], [1.126, 8.0, 7.973], [8.745, 1.249, 1.576], [3.614, 10.03, 9.099], [0.143, 0.55, 7.996], [7.251, 8.117, 4.299], [3.998, 3.866, 1.31], [5.762, 0.918, 3.978], [5.877, 2.456, 6.84], [6.202, 1.555, 10.048], [7.281, 6.26, 7.031], [1.507, 1.626, 10.665]]}}, "structure_relaxed_by_dft": {"cubic_cell_side_angstrom": 10.712, "positions_angstrom": {"Al": [[3.307, 2.236, 5.504], [1.15, 1.625, 3.197], [3.184, 4.428, 7.51], [5.076, 8.92, 2.756], [4.12, 7.252, 6.751], [10.606, 9.545, 3.028], [2.398, 8.222, 0.981], [3.734, 0.753, 1.652], [2.403, 7.769, 3.771], [1.96, 4.587, 4.004], [8.692, 9.012, 7.697], [8.583, 3.194, 9.077]], "Hf": [[10.335, 6.891, 4.616], [4.598, 6.715, 9.744], [10.074, 4.145, 1.67], [9.011, 0.974, 5.166], [8.465, 4.418, 4.382], [0.188, 3.452, 6.587], [10.515, 9.246, 0.007], [6.875, 8.931, 10.571], [9.085, 6.249, 9.856], [2.828, 9.957, 5.541]], "N": [[3.429, 8.35, 2.446], [2.964, 7.259, 8.321], [6.636, 8.019, 2.219], [4.82, 8.815, 10.164], [6.912, 1.023, 5.85], [5.705, 9.542, 4.513]], "O": [[9.667, 5.554, 3.085], [3.718, 4.868, 9.161], [5.553, 6.775, 7.861], [10.02, 2.558, 8.284], [4.952, 2.874, 4.849], [10.413, 0.64, 3.607], [0.728, 8.435, 1.696], [8.687, 7.266, 8.094], [4.235, 2.229, 2.464], [3.834, 5.481, 6.248], [0.324, 1.504, 6.143], [8.207, 2.422, 10.638], [4.296, 0.688, 5.832], [7.705, 0.841, 3.394], [1.43, 4.496, 7.899], [1.761, 9.905, 7.218], [2.361, 1.089, 4.443], [7.047, 2.583, 8.442], [7.138, 0.164, 0.527], [8.709, 3.132, 2.765], [10.557, 0.508, 10.099], [10.258, 9.3, 8.603], [9.319, 8.582, 3.913], [1.931, 9.297, 10.254], [7.321, 9.642, 8.688], [1.967, 0.775, 1.819], [5.084, 10.593, 2.244], [0.234, 7.38, 6.383], [0.315, 7.015, 9.612], [1.007, 3.453, 3.05], [10.306, 4.928, 5.419], [4.294, 9.172, 7.129], [3.597, 4.775, 3.29], [8.435, 5.228, 0.814], [8.83, 8.14, 0.001], [1.931, 1.235, 8.753], [8.356, 4.869, 8.516], [2.705, 6.631, 0.271], [3.858, 2.852, 7.163], [2.222, 3.582, 0.328], [5.27, 0.668, 8.359], [1.465, 6.277, 3.876], [5.461, 3.071, 0.25], [1.236, 9.091, 4.213], [5.796, 6.841, 5.28], [6.739, 6.826, 10.229], [3.197, 7.955, 5.333], [3.737, 0.845, 10.618], [2.064, 3.584, 5.474], [10.583, 2.199, 1.24], [9.25, 10.448, 6.711], [10.555, 4.711, 10.452], [9.634, 10.145, 1.597], [8.983, 2.882, 5.602], [4.946, 5.632, 0.916], [8.324, 6.414, 5.153], [6.683, 4.989, 3.317], [6.741, 4.363, 6.059], [7.484, 8.556, 6.378]], "Zr": [[6.768, 6.079, 1.522], [6.084, 10.046, 6.779], [5.123, 4.989, 4.683], [1.698, 5.371, 9.8], [1.145, 7.991, 7.961], [8.74, 1.242, 1.584], [3.621, 10.026, 9.085], [0.154, 0.547, 7.979], [7.237, 8.131, 4.294], [3.991, 3.877, 1.315], [5.751, 0.913, 3.972], [5.872, 2.469, 6.831], [6.213, 1.565, 10.048], [7.289, 6.261, 7.022], [1.5, 1.636, 10.658]]}}, "run_times": ["melt and quench on the learned potential PET-MAD-S 1.6 (with VASP's single points, to correct its pressure), 6 runs (97 to 102 atoms): 4,415 to 8,983 s each on 4 vCPUs (AMD EPYC).", "r²SCAN+rVV10 relaxation in VASP, 6 runs (97 to 102 atoms): 217 to 530 s each on 16 vCPUs (AMD EPYC, Intel Xeon).", "r²SCAN response to a field in VASP, 4 runs (97 to 102 atoms): 739 to 1,633 s each on 16 vCPUs (AMD EPYC, Intel Xeon).", "r²SCAN+rVV10 force constants in VASP, 4 runs (97 to 102 atoms): 409 to 746 s each on 16 vCPUs (AMD EPYC, Intel Xeon).", "r²SCAN+rVV10 elastic constants in VASP, 6 runs (97 to 102 atoms): 617 to 1,291 s each on 16 vCPUs (AMD EPYC, Intel Xeon).", "HSE06 levels in VASP, 4 runs (97 to 102 atoms): 106 to 290 s each on 16 vCPUs (AMD EPYC).", "r²SCAN optical spectrum in VASP, 4 runs (97 to 102 atoms): 446 to 1,025 s each on 16 vCPUs (AMD EPYC, Intel Xeon)."]}